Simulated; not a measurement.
{"formula": "LaMgFeSnO6", "space_group": "Pc", "property": "refractive index and optical absorption", "method": {"name": "r²SCAN+U by independent particles, moved to HSE06's gap, without excitons, local fields, phonons or spin–orbit coupling", "program": "dft", "known_error": "We have no test on magnets, and in our tests on 54 other crystals with direct gaps over 1.2 eV, it missed the refractive index measured below the gap by 3% on average."}, "notes": ["In a magnet one shift for all transitions is crude, and those within an ion's own shell, which colour many such crystals, are missing. r²SCAN+U misplaces the f levels of La, so the transitions from or to them are unreliable.", "The onsets share the error of HSE06's gap. In our tests on 44 magnetic insulators of 3d metals, HSE06 missed the measured gap, mostly an edge of absorption, by 0.7 eV on average, and was usually too wide.", "The remaining notes are on the crystal's structure and ground state.", "In our tests on oxides, the gap in r²SCAN with a U missed measured ones by 0.5 eV on average, and was about as often too wide as too narrow.", "r²SCAN+U can choose the wrong magnetic order, or give one to a crystal that really has none."], "structure": {"cell": {"a": 5.405, "b": 5.596, "c": 9.48, "beta": 124.35}, "sites": [["Mg", "2a", 0, 0.1913, 0], ["La", "2a", 0.4612, 0.2876, 0.501], ["Fe", "2a", 0.2233, 0.2485, 0.7524], ["Sn", "2a", 0.7206, 0.2502, 0.2487], ["O", "2a", 0.0637, 0.0188, 0.3159], ["O", "2a", 0.3434, 0.4438, 0.1882], ["O", "2a", 0.4347, 0.0279, 0.6902], ["O", "2a", 0.6148, 0.2788, 1.001], ["O", "2a", 0.8828, 0.1944, 0.5035], ["O", "2a", 0.9737, 0.442, 0.8148]], "relaxed_in": "r²SCAN+U (U = 2.5 eV on Fe)", "starting_structure": "a guess, made by putting other elements into a known structure and scaling its cell"}, "values": {"refractive_index_at_long_wavelengths": 2.06, "electronic_permittivity": 4.25, "refractive_index_at_589_nm": 2.12, "refractive_index_at_589_nm_by_polarisation": {"at 46° from c": 2.11, "along b": 2.13, "at 12° from a": 2.13}, "birefringence_at_long_wavelengths": 0.023, "birefringence_at_589_nm": 0.023, "abbe_number": 24, "onset_of_direct_absorption_at_1_per_μm_eV": 3.83, "onset_above_band_gap_eV": 0.07, "onset_of_direct_absorption_at_10_per_μm_eV": 4.43, "direct_absorption_at_589_nm_per_μm": 0, "efficiency_of_an_ideal_solar_cell_0.5_μm_thick_by_direct_absorption_percent": 0.2}, "ground_state": {"method": "r²SCAN+U", "program": "dft", "energy_above_hull_meV_per_atom": 133, "magnetic_order": "antiferromagnetic"}, "notes_on_the_results": {"notes": ["Every transition is moved up by 1.00 eV, which makes the least direct gap 3.78 eV, as in HSE06. The band gap in HSE06 is 3.76 eV, and without phonons nothing is absorbed between the two.", "The transition across r²SCAN+U's least direct gap is weak: its Kane energy 2|p|²/m is 0.08 eV, as a mean over polarisations. The first transition at that point whose mean Kane energy is 1 eV or more lies 1.73 eV higher.", "Some polarisation reaches 1 per μm at 3.79 eV, and at 3.88 eV all of them do, a spread of 0.09 eV. The first polarisation lies at 19° from c and the last at 16° from a, 89° apart.", "Up to 11 eV, the mean ε₂, smoothed, has 5 peaks, of which the lowest in energy and the most prominent are 0.74 at 4.1 eV, 2.8 at 4.6 eV, 3.6 at 5.5 eV and 4.2 at 9.2 eV."]}, "run_times": {"this_property": ["HSE06 single point with band energies (40 atoms, 16 k-points, bands at 2 k-points, spin-polarised): 97 s on 32 vCPUs (AMD EPYC).", "r²SCAN+U single point with independent-particle optics, 2 runs (40 atoms, 96 k-points, spin-polarised): 2.0 min (1 k-point for the optics, 128 empty bands) and 2.0 h (176 empty bands) on 16 vCPUs (AMD EPYC).", "Together these used 34 vCPU-hours."]}}